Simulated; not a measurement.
{"formula": "Ca2RuO4", "space_group": "Pbca", "property": "band gap", "method": {"name": "HSE06, without phonons or spin–orbit coupling", "program": "dft", "known_error": "In our one test on a magnet of a 4d or 5d metal HSE06's gap was about 2 eV wider than the measured one, and in 44 magnetic insulators of 3d metals it missed by 0.7 eV on average."}, "notes": ["HSE06's band edges were sought on its k-mesh, at points where the ground state's bands lie at or near their edges, and where its own levels pointed to a narrower gap. So a place that symmetry doesn't fix is usually taken from those bands, and is only rough.", "Coordinates of k are in the reciprocal axes of the conventional cell.", "The remaining notes are on the crystal's structure and ground state.", "r²SCAN can choose the wrong magnetic order, or give one to a crystal that really has none."], "caution": "Some of these results are doubtful; see the notes after them.", "values": {"band_gap_eV": 2.02, "gap_type": "indirect", "valence_top_at": "near k = (0.02, 0.31, 0.45)", "conduction_bottom_at": "Γ", "least_direct_gap_eV": 2.09, "least_direct_gap_at": "near k = (0.28, 0.06, 0.02)"}, "structure": {"cell": {"a": 5.356, "b": 5.728, "c": 11.631}, "sites": [["Ca", "8c", -0.0004, 0.0675, 0.3532], ["Ru", "4a", 0, 0, 0], ["O", "8c", 0.0754, 0.0248, 0.8357], ["O", "8c", 0.1897, 0.1965, 0.5295]], "relaxed_in": "r²SCAN", "starting_structure": "a measured one from the Crystallography Open Database"}, "ground_state": {"method": "r²SCAN", "program": "dft", "energy_above_hull_meV_per_atom": 21, "band_gap_eV": 0.56, "magnetic_order": "antiferromagnetic"}, "notes_on_the_results": {"notes": ["HSE06 can hold up moments and open a false gap in a compound of a 4d or 5d metal that is really a metal, as many ruthenates and molybdates are.", "The remaining notes are on the crystal's structure and ground state.", "The ground state leaves out spin–orbit coupling, which is strong on Ru, and can change or remove the moments, and with them the order and any gap."]}, "run_times": {"this_property": ["HSE06 single point with band energies (28 atoms, 24 k-points, bands at 5 k-points, spin-polarised): 11 min on 16 vCPUs (AMD EPYC)."]}}